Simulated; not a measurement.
{"material": "amorphous SiO₂/largely crystalline HfO₂ with an oxide layer of 50% Nd and 50% P", "family": "dipole layers between amorphous silica and largely crystalline hafnia", "design": {"dopant": "Nd", "codopant": "P", "share": 50}, "added_cations_1e14_per_cm2": {"Nd": 3.63, "P": 3.63}, "method": "Learned potentials made this structure. NEP89 quenched the two films, and PET-MAD relaxed them, and then, with every mass set to 25 u, melted the middle of the stack at 5000 K, held it at 3200 K for 4.5 ps, cooled it to 1400 K in 9 ps and then to 100 K, and relaxed it. r²SCAN in our DFT code at 500 eV (PAW, Γ point, dipole correction) then relaxed it for up to 12 steps, towards 0.12 eV/Å. Atoms tagged 0 stayed where the potentials put them, and those tagged 2 moved as one body. The undoped stacks' and crystalline oxides' values were calculated beforehand in our DFT code, with the same PAW files. A threshold shift is the vacuum step of a blank, which is the same stack with a layer of HfO₂, less this stack's. The learned potential is poor for open 4f shells, so it melted La in place of Nd, and only the DFT relaxation tells the two apart. There Nd is trivalent, with its 4f electrons held in the core, so their levels are left out of the gap. In trials with P alone, no chain of bonds joined the silica to the hafnia in 3 of 16 cells. The shift of such a cell is that of two separate faces with the oxide between them, and not of a bonded gate stack.", "check_against_measurements": "This method missed its check: for six elements, differences between mean shifts were 0.32 V off, where 0.25 was allowed and predicting no change gives 0.44. That supports a large change's direction, and not its size. The other quantities are unchecked. No measured shift was compared for Nd. No measured shift was compared for P.", "limits": "There is no silicon channel, gate metal or fixed charge, and the layer was put at the interface by hand. The potentials have no explicit long-range electrostatics. PET-MAD's energies favour large dipoles more than r²SCAN's do, so it probably exaggerates differences between layers. The slab's free faces can set its gap. The melt's height is fixed by an assumed volume for each oxide, which the added thickness mostly repeats.", "note": "This is one small glass. Its step scatters from glass to glass by 0.6 to 1.2 V, depending on the layer, so only the mean of many is a prediction. A state's shares are as our DFT code divides it among the atoms, and another division would give other shares.", "caution": "Some of these results are doubtful; see the notes after them.", "zero_of_the_shifts": "The blank only adds HfO₂ to HfO₂, which should shift nothing, yet its vacuum step lies 0.26 ± 0.05 V from that of the stack with no layer, for an unknown cause. So the zero of these shifts is unsure by about that much, and those from the blank were mostly more negative than the measured ones.", "threshold_shift_of_all_cells_V": {"mean": -0.519, "standard_error": 0.081, "cells": 128, "mean_from_the_stack_with_no_layer": -0.254}, "r2SCAN": {"vacuum_step_hafnia_less_silica_eV": -1.426, "slab_gap_eV": 4.042, "highest_filled_state_shares": {"O": 0.97, "Si": 0.01, "Hf": 0.01, "P": 0.0, "Nd": 0.01}, "lowest_empty_state_shares": {"O": 0.4, "Si": 0.0, "Hf": 0.6, "P": 0.0, "Nd": 0.0}, "threshold_shift_V": 0.46, "largest_force_left_eV_per_angstrom": 0.099, "dopants": {"Nd": {"effective_coordination_number": 5.6, "oxygen_bond_angstrom": 2.418, "share_of_its_oxygens_on_Si": 0.42, "share_of_its_oxygens_on_Hf": 0.37}, "P": {"effective_coordination_number": 3.89, "oxygen_bond_angstrom": 1.54, "share_of_its_oxygens_on_Si": 0.38, "share_of_its_oxygens_on_Hf": 0.31}}, "Si_O_Si_bridges": 42, "oxygens_on_one_Si": 13, "O_O_bonds": 0}, "HSE06_on_that_structure": {"vacuum_step_hafnia_less_silica_eV": -1.581, "slab_gap_eV": 5.03}, "structure_from_the_learned_potentials": {"cell_angstrom": [10.5, 10.5, 30.0], "elements": "O Si Si Si O O O Si O O O O O O O Si O O Si Si O O Si O O Si O O Si O Si O Si O Si O O O Si O O O O O Si Si O O O Si O O O O Si O O Si O O O O O Si O Si O Si Si Si O O O O Hf O O O Hf Hf O Hf O Hf Hf O O Hf O O O O Hf O O O O Hf Hf O O O Hf O O Hf O O O O Hf O Hf Hf O O Hf Hf Hf O O O O O O O O O Hf O O Hf Hf Hf Hf O O O O Hf O O O O O O O P O P O Nd Nd O O O Nd O O O O P O P O O Nd O", "tags": "000101011001010100111011011100010111100000010000100101010111101011000101121212111112222212121112122222221121222112121211212212111121221211222111111111111111111111111111", "positions_angstrom": [[7.743, 0.365, 5.649], [9.655, 6.299, 8.268], [7.18, 1.645, 6.524], [9.714, 5.866, 11.323], [1.966, 5.513, 5.851], [2.739, 4.098, 9.742], [10.245, 7.582, 7.483], [2.504, 9.137, 10.418], [9.208, 2.156, 9.638], [6.762, 8.245, 5.455], [7.498, 1.3, 8.102], [1.408, 8.077, 10.996], [8.402, 5.485, 7.617], [1.048, 1.41, 13.416], [0.429, 5.288, 8.189], [0.714, 7.954, 12.477], [3.124, 0.401, 6.876], [3.268, 7.054, 7.613], [1.819, 7.538, 15.164], [0.191, 1.608, 9.95], [8.758, 4.871, 12.154], [9.973, 4.476, 5.898], [4.731, 7.146, 11.114], [6.028, 7.244, 12.004], [5.882, 6.712, 7.442], [1.79, 4.051, 11.021], [5.781, 1.593, 13.068], [6.502, 2.496, 10.451], [1.796, 0.036, 7.745], [5.55, 1.588, 6.325], [4.544, 6.226, 8.2], [3.966, 8.527, 10.747], [3.195, 3.532, 8.292], [9.3, 6.421, 9.843], [1.42, 4.63, 16.177], [8.114, 2.041, 12.046], [5.233, 2.28, 15.407], [1.057, 1.199, 8.64], [6.973, 10.341, 8.651], [4.412, 6.795, 5.315], [4.245, 4.676, 7.818], [9.366, 8.758, 5.463], [4.045, 2.17, 8.401], [3.696, 6.064, 11.861], [7.913, 9.271, 6.044], [8.308, 4.665, 6.22], [7.144, 5.593, 5.416], [2.264, 9.379, 8.791], [0.932, 2.707, 10.88], [2.872, 6.86, 6.036], [5.365, 10.351, 8.293], [4.935, 6.392, 9.718], [7.734, 9.245, 7.692], [2.357, 10.464, 11.391], [6.051, 6.814, 5.83], [7.496, 0.028, 10.172], [7.751, 3.126, 6.194], [6.424, 2.808, 12.086], [0.484, 9.442, 13.063], [0.512, 8.183, 15.852], [1.61, 7.197, 13.569], [1.903, 3.441, 7.28], [0.737, 5.235, 11.25], [0.908, 4.65, 6.757], [2.766, 3.896, 12.37], [0.991, 0.27, 12.288], [0.64, 10.018, 6.774], [0.274, 8.526, 6.283], [4.538, 0.976, 7.443], [7.898, 1.622, 10.458], [1.712, 7.989, 5.645], [9.807, 7.194, 12.266], [1.357, 5.82, 19.209], [2.227, 5.789, 22.864], [10.037, 2.381, 20.51], [10.2, 2.294, 22.657], [8.986, 7.271, 20.24], [2.228, 9.29, 22.866], [4.901, 2.365, 20.46], [5.22, 5.822, 20.55], [5.799, 2.635, 18.795], [10.315, 5.816, 20.568], [1.077, 0.822, 16.809], [3.693, 9.288, 24.264], [6.358, 0.545, 23.162], [7.473, 2.296, 22.864], [4.945, 5.794, 22.68], [6.358, 7.543, 23.162], [8.183, 4.0, 17.295], [4.988, 0.542, 24.636], [3.076, 8.556, 15.283], [7.803, 4.045, 24.681], [10.043, 9.183, 20.446], [3.111, 1.973, 19.659], [0.982, 3.984, 21.026], [7.47, 9.295, 22.867], [8.639, 9.45, 19.109], [3.693, 2.288, 24.264], [8.95, 2.293, 24.245], [10.242, 7.544, 24.611], [7.802, 0.546, 24.68], [10.198, 5.792, 22.657], [3.692, 5.788, 24.262], [4.945, 9.294, 22.681], [0.811, 9.229, 18.794], [2.009, 0.545, 18.664], [2.545, 7.538, 24.68], [3.49, 0.185, 17.3], [2.545, 4.038, 24.68], [4.988, 7.54, 24.637], [1.113, 0.538, 23.145], [8.816, 5.2, 15.226], [4.32, 8.935, 16.79], [1.113, 4.038, 23.142], [3.327, 7.53, 17.758], [2.545, 0.538, 24.685], [7.405, 3.69, 19.139], [8.95, 5.792, 24.244], [2.154, 3.851, 19.217], [3.123, 9.652, 19.815], [10.243, 4.04, 24.613], [0.905, 7.656, 21.035], [10.24, 0.543, 24.612], [4.988, 4.042, 24.638], [6.304, 7.632, 21.015], [4.946, 2.295, 22.681], [5.705, 0.528, 20.955], [5.89, 7.34, 15.817], [2.288, 7.714, 19.34], [3.805, 7.286, 20.555], [2.228, 2.287, 22.866], [7.511, 7.702, 18.786], [1.112, 7.539, 23.142], [8.949, 9.293, 24.244], [4.961, 9.183, 20.482], [7.472, 5.794, 22.865], [5.877, 9.775, 15.634], [9.077, 4.341, 20.202], [7.803, 7.543, 24.679], [6.358, 4.044, 23.163], [10.198, 9.293, 22.657], [6.585, 5.777, 19.083], [0.466, 0.506, 20.888], [8.343, 1.985, 19.709], [2.033, 6.045, 15.79], [2.421, 3.811, 17.182], [7.724, 8.684, 16.879], [6.378, 2.151, 14.463], [10.414, 0.444, 11.049], [4.073, 4.749, 12.61], [5.705, 8.732, 18.654], [6.964, 6.16, 13.722], [9.853, 9.764, 16.743], [6.886, 3.54, 13.666], [6.241, 3.981, 21.048], [7.713, 8.367, 14.406], [2.633, 1.744, 15.399], [3.844, 4.379, 20.144], [0.757, 2.338, 18.944], [1.09, 3.607, 14.973], [5.222, 4.023, 11.829], [6.824, 8.565, 15.614], [8.722, 6.444, 17.522], [9.012, 5.169, 16.746], [7.732, 1.628, 14.914], [0.009, 4.823, 17.032], [9.52, 3.078, 13.737], [4.478, 4.994, 14.013]]}, "structure_after_r2SCAN": {"cell_angstrom": [10.5, 10.5, 30.0], "elements": "O Si Si Si O O O Si O O O O O O O Si O O Si Si O O Si O O Si O O Si O Si O Si O Si O O O Si O O O O O Si Si O O O Si O O O O Si O O Si O O O O O Si O Si O Si Si Si O O O O Hf O O O Hf Hf O Hf O Hf Hf O O Hf O O O O Hf O O O O Hf Hf O O O Hf O O Hf O O O O Hf O Hf Hf O O Hf Hf Hf O O O O O O O O O Hf O O Hf Hf Hf Hf O O O O Hf O O O O O O O P O P O Nd Nd O O O Nd O O O O P O P O O Nd O", "tags": "000101011001010100111011011100010111100000010000100101010111101011000101121212111112222212121112122222221121222112121211212212111121221211222111111111111111111111111111", "positions_angstrom": [[7.743, 0.365, 5.649], [9.655, 6.299, 8.268], [7.18, 1.645, 6.524], [9.631, 5.805, 11.299], [1.966, 5.513, 5.851], [2.7, 4.085, 9.735], [10.245, 7.582, 7.483], [2.463, 9.118, 10.406], [9.235, 2.182, 9.61], [6.762, 8.245, 5.455], [7.498, 1.3, 8.102], [1.339, 8.049, 10.897], [8.402, 5.485, 7.617], [0.95, 1.317, 13.406], [0.429, 5.288, 8.189], [0.668, 7.877, 12.382], [3.124, 0.401, 6.876], [3.268, 7.054, 7.613], [1.916, 7.347, 14.953], [0.191, 1.581, 9.954], [8.628, 4.838, 12.105], [9.973, 4.476, 5.898], [4.704, 7.173, 11.084], [5.969, 7.25, 12.006], [5.882, 6.712, 7.442], [1.756, 4.011, 11.022], [5.692, 1.614, 12.874], [6.525, 2.559, 10.322], [1.796, 0.036, 7.745], [5.55, 1.588, 6.325], [4.544, 6.226, 8.2], [3.933, 8.543, 10.726], [3.195, 3.532, 8.292], [9.261, 6.407, 9.827], [1.41, 4.549, 15.957], [8.064, 2.064, 11.981], [4.976, 2.264, 15.161], [1.057, 1.199, 8.64], [6.973, 10.341, 8.651], [4.412, 6.795, 5.315], [4.245, 4.676, 7.818], [9.366, 8.758, 5.463], [4.045, 2.17, 8.401], [3.624, 6.075, 11.727], [7.913, 9.271, 6.044], [8.308, 4.665, 6.22], [7.144, 5.593, 5.416], [2.264, 9.379, 8.791], [0.971, 2.62, 10.913], [2.872, 6.86, 6.036], [5.365, 10.351, 8.293], [4.974, 6.428, 9.696], [7.734, 9.245, 7.692], [2.295, 10.42, 11.4], [6.051, 6.814, 5.83], [7.491, 0.051, 10.165], [7.751, 3.126, 6.194], [6.365, 2.85, 11.948], [0.425, 9.344, 13.018], [0.611, 7.886, 15.704], [1.633, 7.07, 13.368], [1.903, 3.441, 7.28], [0.638, 5.138, 11.224], [0.908, 4.65, 6.757], [2.748, 3.93, 12.369], [0.908, 0.194, 12.267], [0.64, 10.018, 6.774], [0.274, 8.526, 6.283], [4.538, 0.976, 7.443], [7.901, 1.655, 10.394], [1.712, 7.989, 5.645], [9.755, 7.128, 12.232], [1.422, 5.698, 18.993], [2.275, 5.679, 22.632], [10.076, 2.275, 20.288], [10.248, 2.184, 22.425], [9.05, 7.134, 19.964], [2.276, 9.18, 22.635], [4.948, 2.256, 20.21], [5.27, 5.712, 20.318], [5.857, 2.529, 18.559], [10.373, 5.701, 20.338], [0.95, 0.648, 16.671], [3.742, 9.178, 24.032], [6.406, 0.436, 22.93], [7.522, 2.187, 22.633], [4.994, 5.685, 22.448], [6.406, 7.434, 22.931], [8.305, 4.001, 17.137], [5.037, 0.432, 24.405], [3.14, 8.406, 15.039], [7.852, 3.936, 24.449], [10.083, 9.047, 20.241], [3.159, 1.858, 19.41], [1.048, 3.874, 20.802], [7.519, 9.185, 22.635], [8.662, 9.343, 18.948], [3.742, 2.178, 24.032], [8.999, 2.184, 24.013], [10.291, 7.434, 24.38], [7.85, 0.437, 24.448], [10.247, 5.683, 22.425], [3.741, 5.679, 24.03], [4.994, 9.184, 22.449], [0.828, 9.064, 18.583], [1.986, 0.43, 18.472], [2.594, 7.428, 24.448], [3.416, 0.094, 17.053], [2.594, 3.929, 24.448], [5.037, 7.43, 24.405], [1.162, 0.429, 22.913], [8.791, 5.146, 15.015], [4.32, 8.872, 16.556], [1.162, 3.929, 22.91], [3.363, 7.437, 17.523], [2.593, 0.428, 24.453], [7.459, 3.588, 18.932], [8.999, 5.683, 24.013], [2.206, 3.73, 19.002], [3.131, 9.54, 19.608], [10.292, 3.93, 24.381], [0.956, 7.53, 20.82], [10.289, 0.434, 24.381], [5.037, 3.932, 24.406], [6.359, 7.543, 20.768], [4.995, 2.186, 22.449], [5.744, 0.422, 20.73], [5.96, 7.322, 15.72], [2.337, 7.586, 19.105], [3.857, 7.174, 20.32], [2.276, 2.178, 22.634], [7.498, 7.644, 18.574], [1.161, 7.43, 22.91], [8.998, 9.183, 24.013], [4.97, 9.088, 20.26], [7.521, 5.684, 22.633], [5.836, 9.728, 15.362], [9.126, 4.225, 20.017], [7.852, 7.433, 24.447], [6.406, 3.934, 22.931], [10.247, 9.184, 22.425], [6.63, 5.683, 18.859], [0.53, 0.385, 20.634], [8.384, 1.882, 19.494], [2.22, 5.839, 15.504], [2.362, 3.651, 16.948], [7.698, 8.819, 16.714], [6.19, 2.163, 14.299], [10.356, 0.396, 11.013], [4.059, 4.799, 12.491], [5.692, 8.663, 18.435], [6.886, 6.13, 13.672], [9.948, 9.431, 16.632], [6.753, 3.564, 13.544], [6.304, 3.872, 20.815], [7.753, 8.3, 14.269], [2.439, 1.665, 15.254], [3.911, 4.266, 19.901], [0.789, 2.253, 18.732], [0.92, 3.518, 14.823], [5.148, 4.035, 11.668], [6.847, 8.577, 15.439], [8.672, 6.503, 17.204], [9.042, 5.195, 16.524], [7.529, 1.683, 14.824], [0.056, 4.982, 16.806], [9.304, 3.075, 13.7], [4.559, 5.124, 13.85]]}, "notes_on_the_results": {"known_limit": "Where our DFT code holds a lanthanide's 4f shell in the core, it uses pslibrary's PAW files with an added f projector. That projector was set by agreement with VASP, so a repeat in VASP isn't wholly independent. "}, "run_times": ["melt and quench of 2 cells with the learned potential PET-MAD, 64 runs (168 atoms): 2,090 to 5,038 s each on 4 vCPUs (AMD EPYC, Intel Xeon).", "r²SCAN relaxation in our DFT code, 128 runs (168 atoms): 156 to 801 s each on 16 vCPUs (AMD EPYC, Intel Xeon).", "HSE06 single point in our DFT code, 4 runs (168 atoms): 459 to 855 s each on 16 vCPUs (AMD EPYC, Intel Xeon)."]}